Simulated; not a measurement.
{"material": "Sr₀.₅Pb₀.₅TiO₃/Ba₀.₅Pb₀.₅TiO₃ on DyScO₃(001)", "family": "junctions of perovskite oxides", "design": {"substrate": "DyScO3", "face": "001", "first": "Sr0.5Pb0.5TiO3", "second": "Ba0.5Pb0.5TiO3"}, "junction": "Sr₀.₅Pb₀.₅TiO₃/Ba₀.₅Pb₀.₅TiO₃ on DyScO₃(001)", "structure": "perovskite", "substrate": "DyScO₃", "face": "(001)", "method": {"program": "dft", "version": "0.2.0 for most permittivities and relaxations of superlattices", "settings": "PAW at 520 eV. Each layer is relaxed in r²SCAN as a strained bulk crystal. Its band edges are those of a dielectric-dependent hybrid, which is PBE0 with its share of exact exchange set once to the inverse of the layer's electronic permittivity in r²SCAN. r²SCAN adds the shifts from a finer k-mesh and from spin–orbit coupling. The potentials at the atoms of an r²SCAN superlattice line up the two layers, whose middles are held while the interfaces relax, and the barriers are the mean of its two interfaces'."}, "check_against_measurements": {"summary": "The barrier for holes was compared with five measured junctions (Schafranek et al., 2011; Treske et al., 2015; Baniecki et al., 2017; Kim et al., 2019; Hoffmann et al., 2026), which are too few for a verdict. Two of the five are photoemission values that their authors think 0.3 and 0.4 eV too small, and two more junctions were left out since laboratories disagree. Its mean error was 0.58 eV in a value, more than the measured values' mean size of 0.34 eV, and 0.43 eV in a change between two junctions, which beats predicting no change (0.73 eV) only through one of the five. Two barriers calculated as 1.1 eV were measured as 0.16 and 0.30 eV, and one calculated as −0.54 eV as 0.15 eV. HSE06, which hadn't been chosen beforehand, did better on the same five, with 0.37 eV in a value and 0.16 eV in a change. The barrier for electrons did worse than predicting no change, with a mean error of 1.2 eV on six junctions, whose values were derived from valence offsets and gaps, or from tunnelling fits that their authors call underestimates (Kim et al., 2017 and 2019; Cho et al., 2021). Alloys and the gaps are unchecked.", "properties": {"barrier for holes": {"bar": "missed, with too few cases, an error in a change of 0.43 eV, against a bar of 0.35 and 0.73 for predicting no change, and an error in a value of 0.58 eV, against a bar of 0.17", "least_change_taken_as_resolved": "0.75 eV"}}, "failed": {"barrier for electrons": "an error in a change of 0.83 eV, against a bar of 0.13 and 0.27 for predicting no change"}}, "warnings": "An alloy is one small ordered cell, the interfaces are undoped, and the atoms don't vibrate. Whether a layer could be grown, or would relax its strain, separate or take another structure, is untested. Each bulk layer keeps a centre of inversion, so a ferroelectric is calculated unpolarised. The superlattice's free planes can polarise. In five junctions with a titanate, barring their moves in the plane changed the r²SCAN line-up by up to 0.05 eV. Relaxed in the DFT code's r²SCAN, eleven alloys' lattice constants lay from 0.1% below to 0.8% above the interpolated ones, so an alloy's strains can be out by that much. Two B cations in equal amounts are in rock-salt order, whose gap may be far from a random alloy's. The layers share an AO plane at one interface and a BO₂ plane at the other, and the barriers are the mean of the two. Those planes leave no charge even where the cations' valences differ, so any electron gas is left out.", "definitions": "The barrier for electrons is the second layer's conduction edge less the first's, and that for holes is the first's valence edge less the second's. Of the four methods, the last is the result, and the only one that the check against measurements speaks of. The substrate only sets the lattice in the plane. Strain is positive under tension, against a lattice that in an alloy is interpolated linearly between calculated ones.", "barriers_from_the_first_layer_into_the_second_eV": {"r²SCAN": {"electrons": -0.108, "holes": 0.089}, "HSE06": {"electrons": -0.131, "holes": 0.099}, "dielectric-dependent hybrid": {"electrons": -0.135, "holes": 0.08}, "that hybrid with spin–orbit coupling": {"electrons": -0.138, "holes": 0.08}}, "calculated_alignment": "between straddling and staggered, as one barrier is under 0.1 eV", "layers": [{"material": "Sr₀.₅Pb₀.₅TiO₃", "is_an_ordered_model_of_an_alloy": true, "strains_along_the_cell_vectors_in_the_plane_percent": [0.41, 0.41], "principal_strains_in_the_plane_percent": [0.41, 0.41], "strain_along_the_growth_percent": -0.3, "mean_bonds_A": {"Ti–O": 1.966}, "mean_B_O_B_angles_degrees": {"in the plane": 174.8, "across the plane": 172.9}, "electronic_permittivity_r2scan": 6.54, "share_of_exact_exchange": 0.153, "orbitals_of_the_edges_r2scan": {"valence": {"O 2p": 0.74, "Pb 6s": 0.259}, "conduction": {"Ti 3d": 0.995}}, "gap_eV": {"r²SCAN": 1.829, "HSE06": 2.642, "dielectric-dependent hybrid": 2.612, "that hybrid with spin–orbit coupling": 2.579}, "structure_before_relaxing_A": {"symbols": ["O", "O", "O", "O", "O", "O", "O", "O", "O", "O", "O", "O", "Ti", "Ti", "Ti", "Ti", "Sr", "Pb", "Sr", "Pb"], "cell": [[5.567, 0.0, 0.0], [0.0, 5.567, 0.0], [0.0, 0.0, 7.820549]], "positions": [[1.252575, 1.530925, -0.195524], [4.036075, 1.252575, 0.195524], [1.530925, 4.314425, -0.195524], [4.314425, 4.036075, 0.195524], [0.278336, 0.0, 1.955137], [2.505164, 2.7835, 1.955137], [1.252575, 1.530925, 4.105798], [4.036075, 1.252575, 3.714751], [1.530925, 4.314425, 4.105798], [4.314425, 4.036075, 3.714751], [-0.278336, 0.0, 5.865412], [3.061836, 2.7835, 5.865412], [0.0, 0.0, 0.0], [2.7835, 2.7835, 0.0], [0.0, 0.0, 3.910275], [2.7835, 2.7835, 3.910275], [2.7835, 0.0, 1.955137], [0.0, 2.7835, 1.955137], [2.7835, 0.0, 5.865412], [0.0, 2.7835, 5.865412]]}, "structure_after_relaxing_A": {"symbols": ["O", "O", "O", "O", "O", "O", "O", "O", "O", "O", "O", "O", "Ti", "Ti", "Ti", "Ti", "Sr", "Pb", "Sr", "Pb"], "cell": [[5.567, 0.0, 0.0], [0.0, 5.567, 0.0], [0.0, 0.0, 7.816382]], "positions": [[1.406156, 1.377436, 7.727107], [4.158935, 1.375619, 0.084476], [1.408065, 4.191381, 7.731906], [4.160844, 4.189564, 0.089275], [0.123126, 0.002828, 1.954096], [2.663673, 2.77979, 1.954096], [1.406156, 1.377436, 3.997466], [4.158935, 1.375619, 3.823715], [1.408065, 4.191381, 3.992667], [4.160844, 4.189564, 3.818916], [5.443874, -0.002828, 5.862287], [2.903327, 2.78721, 5.862287], [0.0, -0.0, -0.0], [2.7835, 2.7835, -0.0], [0.0, -0.0, 3.908191], [2.7835, 2.7835, 3.908191], [2.780218, -0.000149, 1.954096], [-0.010976, 2.782466, 1.954096], [2.786782, 0.000149, 5.862287], [0.010976, 2.784534, 5.862287]]}}, {"material": "Ba₀.₅Pb₀.₅TiO₃", "is_an_ordered_model_of_an_alloy": true, "strains_along_the_cell_vectors_in_the_plane_percent": [-0.7, -0.7], "principal_strains_in_the_plane_percent": [-0.7, -0.7], "strain_along_the_growth_percent": 0.57, "mean_bonds_A": {"Ti–O": 1.977}, "mean_B_O_B_angles_degrees": {"in the plane": 179.4, "across the plane": 180.0}, "electronic_permittivity_r2scan": 6.73, "share_of_exact_exchange": 0.149, "orbitals_of_the_edges_r2scan": {"valence": {"O 2p": 0.744, "Pb 6s": 0.255}, "conduction": {"Ti 3d": 0.999}}, "gap_eV": {"r²SCAN": 1.811, "HSE06": 2.61, "dielectric-dependent hybrid": 2.558, "that hybrid with spin–orbit coupling": 2.521}, "structure_before_relaxing_A": {"symbols": ["O", "O", "O", "O", "O", "O", "O", "O", "O", "O", "O", "O", "Ti", "Ti", "Ti", "Ti", "Ba", "Pb", "Ba", "Pb"], "cell": [[5.567, 0.0, 0.0], [0.0, 5.567, 0.0], [0.0, 0.0, 7.962282]], "positions": [[1.252575, 1.530925, -0.199034], [4.036075, 1.252575, 0.199034], [1.530925, 4.314425, -0.199034], [4.314425, 4.036075, 0.199034], [0.278382, 0.0, 1.99057], [2.505118, 2.7835, 1.99057], [1.252575, 1.530925, 4.180175], [4.036075, 1.252575, 3.782107], [1.530925, 4.314425, 4.180175], [4.314425, 4.036075, 3.782107], [-0.278382, 0.0, 5.971711], [3.061882, 2.7835, 5.971711], [0.0, 0.0, 0.0], [2.7835, 2.7835, 0.0], [0.0, 0.0, 3.981141], [2.7835, 2.7835, 3.981141], [2.7835, 0.0, 1.99057], [0.0, 2.7835, 1.99057], [2.7835, 0.0, 5.971711], [0.0, 2.7835, 5.971711]]}, "structure_after_relaxing_A": {"symbols": ["O", "O", "O", "O", "O", "O", "O", "O", "O", "O", "O", "O", "Ti", "Ti", "Ti", "Ti", "Ba", "Pb", "Ba", "Pb"], "cell": [[5.567, 0.0, 0.0], [0.0, 5.567, 0.0], [0.0, 0.0, 7.974102]], "positions": [[1.384466, 1.399039, 7.974023], [4.182568, 1.399061, 0.000162], [1.384432, 4.167939, 7.97394], [4.182534, 4.167961, 7.9e-05], [0.000183, -9.1e-05, 1.993526], [2.783188, 2.783581, 1.993526], [1.384466, 1.399039, 3.98713], [4.182568, 1.399061, 3.986889], [1.384432, 4.167939, 3.987213], [4.182534, 4.167961, 3.986972], [5.566817, 9.1e-05, 5.980577], [2.783812, 2.783419, 5.980577], [0.0, 0.0, 0.0], [2.7835, 2.7835, 0.0], [0.0, 0.0, 3.987051], [2.7835, 2.7835, 3.987051], [2.783563, 2.3e-05, 1.993526], [0.000244, 2.783577, 1.993526], [2.783437, -2.3e-05, 5.980577], [-0.000244, 2.783423, 5.980577]]}}], "superlattice": {"thicknesses_A": {"Ba₀.₅Pb₀.₅TiO₃": 21.9, "Sr₀.₅Pb₀.₅TiO₃": 25.4}, "atoms_held": [1, 3, 6, 8, 11, 14, 17, 20, 23, 26, 29, 31, 34, 36, 39, 42, 45, 48, 51, 53, 56, 59, 63, 66, 70, 73, 76, 79, 82, 85, 89, 92, 95, 98, 102, 105, 108, 111, 115, 118], "structure_before_relaxing_A": {"symbols": ["O", "O", "O", "O", "O", "O", "O", "O", "O", "O", "O", "O", "O", "O", "O", "O", "O", "O", "O", "O", "O", "O", "O", "O", "O", "O", "O", "O", "O", "O", "O", "O", "O", "Ti", "Ti", "Ti", "Ti", "Ti", "Ti", "Ti", "Ti", "Ti", "Ti", "Ti", "Ba", "Ba", "Ba", "Pb", "Pb", "Pb", "Ba", "Ba", "Pb", "Pb", "Pb", "O", "O", "O", "O", "O", "O", "O", "O", "O", "O", "O", "O", "O", "O", "O", "O", "O", "O", "O", "O", "O", "O", "O", "O", "O", "O", "O", "O", "O", "O", "O", "O", "O", "O", "O", "O", "O", "O", "O", "Ti", "Ti", "Ti", "Ti", "Ti", "Ti", "Ti", "Ti", "Ti", "Ti", "Ti", "Ti", "Ti", "Sr", "Sr", "Sr", "Pb", "Pb", "Pb", "Sr", "Sr", "Sr", "Sr", "Pb", "Pb", "Pb"], "cell": [[5.567, 0.0, 0.0], [0.0, 5.567, 0.0], [0.0, 0.0, 47.332022]], "positions": [[1.384466, 1.399039, 47.331943], [1.384466, 1.399039, 7.974023], [1.384466, 1.399039, 15.948125], [4.182568, 1.399061, 7.974264], [4.182568, 1.399061, 15.948366], [1.384432, 4.167939, 47.33186], [1.384432, 4.167939, 7.97394], [1.384432, 4.167939, 15.948042], [4.182534, 4.167961, 7.974181], [4.182534, 4.167961, 15.948283], [0.000183, 5.566909, 1.993526], [0.000183, 5.566909, 9.967628], [0.000183, 5.566909, 17.94173], [2.783188, 2.783581, 1.993526], [2.783188, 2.783581, 9.967628], [2.783188, 2.783581, 17.94173], [1.384466, 1.399039, 3.98713], [1.384466, 1.399039, 11.961232], [1.384466, 1.399039, 19.935334], [4.182568, 1.399061, 3.986889], [4.182568, 1.399061, 11.960991], [4.182568, 1.399061, 19.935093], [1.384432, 4.167939, 3.987213], [1.384432, 4.167939, 11.961315], [1.384432, 4.167939, 19.935417], [4.182534, 4.167961, 3.986972], [4.182534, 4.167961, 11.961074], [4.182534, 4.167961, 19.935176], [5.566817, 9.1e-05, 5.980577], [5.566817, 9.1e-05, 13.954679], [2.783812, 2.783419, 5.980577], [2.783812, 2.783419, 13.954679], [2.783812, 2.783419, 21.928781], [-0.0, 0.0, -0.0], [-0.0, 0.0, 7.974102], [-0.0, 0.0, 15.948204], [2.7835, 2.7835, 7.974102], [2.7835, 2.7835, 15.948204], [-0.0, 0.0, 3.987051], [-0.0, 0.0, 11.961153], [-0.0, 0.0, 19.935255], [2.7835, 2.7835, 3.987051], [2.7835, 2.7835, 11.961153], [2.7835, 2.7835, 19.935255], [2.783563, 2.3e-05, 1.993526], [2.783563, 2.3e-05, 9.967628], [2.783563, 2.3e-05, 17.94173], [0.000244, 2.783577, 1.993526], [0.000244, 2.783577, 9.967628], [0.000244, 2.783577, 17.94173], [2.783437, 5.566977, 5.980577], [2.783437, 5.566977, 13.954679], [5.566756, 2.783423, 5.980577], [5.566756, 2.783423, 13.954679], [5.566756, 2.783423, 21.928781], [1.406156, 1.377436, 23.793601], [1.406156, 1.377436, 31.609983], [1.406156, 1.377436, 39.426365], [4.158935, 1.375619, 23.967352], [4.158935, 1.375619, 31.783734], [4.158935, 1.375619, 39.600116], [4.158935, 1.375619, 0.084476], [1.408065, 4.191381, 23.7984], [1.408065, 4.191381, 31.614782], [1.408065, 4.191381, 39.431164], [4.160844, 4.189564, 23.972151], [4.160844, 4.189564, 31.788533], [4.160844, 4.189564, 39.604915], [4.160844, 4.189564, 0.089275], [0.123126, 0.002828, 25.836972], [0.123126, 0.002828, 33.653354], [0.123126, 0.002828, 41.469736], [2.663673, 2.77979, 25.836972], [2.663673, 2.77979, 33.653354], [2.663673, 2.77979, 41.469736], [1.406156, 1.377436, 27.880342], [1.406156, 1.377436, 35.696724], [1.406156, 1.377436, 43.513106], [4.158935, 1.375619, 27.706591], [4.158935, 1.375619, 35.522973], [4.158935, 1.375619, 43.339355], [1.408065, 4.191381, 27.875543], [1.408065, 4.191381, 35.691925], [1.408065, 4.191381, 43.508307], [4.160844, 4.189564, 27.701792], [4.160844, 4.189564, 35.518174], [4.160844, 4.189564, 43.334556], [5.443874, 5.564172, 21.928781], [5.443874, 5.564172, 29.745163], [5.443874, 5.564172, 37.561545], [5.443874, 5.564172, 45.377927], [2.903327, 2.78721, 29.745163], [2.903327, 2.78721, 37.561545], [2.903327, 2.78721, 45.377927], [0.0, 0.0, 23.882876], [0.0, 0.0, 31.699258], [0.0, 0.0, 39.51564], [2.7835, 2.7835, 23.882876], [2.7835, 2.7835, 31.699258], [2.7835, 2.7835, 39.51564], [2.7835, 2.7835, -0.0], [0.0, 0.0, 27.791067], [0.0, 0.0, 35.607449], [0.0, 0.0, 43.423831], [2.7835, 2.7835, 27.791067], [2.7835, 2.7835, 35.607449], [2.7835, 2.7835, 43.423831], [2.780218, 5.566851, 25.836972], [2.780218, 5.566851, 33.653354], [2.780218, 5.566851, 41.469736], [5.556024, 2.782466, 25.836972], [5.556024, 2.782466, 33.653354], [5.556024, 2.782466, 41.469736], [2.786782, 0.000149, 21.928781], [2.786782, 0.000149, 29.745163], [2.786782, 0.000149, 37.561545], [2.786782, 0.000149, 45.377927], [0.010976, 2.784534, 29.745163], [0.010976, 2.784534, 37.561545], [0.010976, 2.784534, 45.377927]]}, "structure_after_relaxing_A": {"symbols": ["O", "O", "O", "O", "O", "O", "O", "O", "O", "O", "O", "O", "O", "O", "O", "O", "O", "O", "O", "O", "O", "O", "O", "O", "O", "O", "O", "O", "O", "O", "O", "O", "O", "Ti", "Ti", "Ti", "Ti", "Ti", "Ti", "Ti", "Ti", "Ti", "Ti", "Ti", "Ba", "Ba", "Ba", "Pb", "Pb", "Pb", "Ba", "Ba", "Pb", "Pb", "Pb", "O", "O", "O", "O", "O", "O", "O", "O", "O", "O", "O", "O", "O", "O", "O", "O", "O", "O", "O", "O", "O", "O", "O", "O", "O", "O", "O", "O", "O", "O", "O", "O", "O", "O", "O", "O", "O", "O", "O", "Ti", "Ti", "Ti", "Ti", "Ti", "Ti", "Ti", "Ti", "Ti", "Ti", "Ti", "Ti", "Ti", "Sr", "Sr", "Sr", "Pb", "Pb", "Pb", "Sr", "Sr", "Sr", "Sr", "Pb", "Pb", "Pb"], "cell": [[5.567, 0.0, 0.0], [0.0, 5.567, 0.0], [0.0, 0.0, 47.332022]], "positions": [[1.402582, 1.385261, 47.286351], [1.384466, 1.399039, 7.974023], [1.38203, 1.400711, 15.950738], [4.182568, 1.399061, 7.974264], [4.183554, 1.400732, 15.960457], [1.402125, 4.181899, 47.287563], [1.384432, 4.167939, 7.97394], [1.381962, 4.166209, 15.950956], [4.182534, 4.167961, 7.974181], [4.183506, 4.166312, 15.960726], [0.015942, 5.567589, 2.002696], [0.000183, 5.566909, 9.967628], [0.010739, 5.567291, 17.944301], [2.766663, 2.783605, 2.00265], [2.783188, 2.783581, 9.967628], [2.76521, 2.783117, 17.944047], [1.384211, 1.400683, 3.993591], [1.384466, 1.399039, 11.961232], [1.39509, 1.385504, 19.992705], [4.185482, 1.401123, 3.980126], [4.182568, 1.399061, 11.960991], [4.169751, 1.388619, 19.946661], [1.384237, 4.166906, 3.993314], [1.384432, 4.167939, 11.961315], [1.395724, 4.181712, 19.991369], [4.185552, 4.16636, 3.979898], [4.182534, 4.167961, 11.961074], [4.170571, 4.177219, 19.944995], [5.56447, 0.000139, 5.984139], [5.566817, 9.1e-05, 13.954679], [2.787942, 2.783676, 5.984108], [2.783812, 2.783419, 13.954679], [2.826745, 2.784892, 21.903287], [-0.001871, 0.000677, -0.007706], [0.0, 0.0, 7.974102], [-0.001582, 0.000132, 15.957151], [2.7835, 2.7835, 7.974102], [2.778651, 2.783482, 15.957292], [-3e-06, 0.000493, 3.983798], [0.0, 0.0, 11.961153], [3.3e-05, 9.4e-05, 19.958187], [2.778947, 2.783814, 3.983945], [2.7835, 2.7835, 11.961153], [2.794633, 2.78376, 19.958117], [2.784185, 0.000489, 1.984464], [2.783563, 2.3e-05, 9.967628], [2.781864, -1.4e-05, 17.961318], [-0.002677, 2.784438, 2.036044], [0.000244, 2.783577, 9.967628], [-0.000435, 2.78376, 17.91164], [2.78385, 5.567128, 5.980013], [2.783437, 5.566977, 13.954679], [5.56552, 2.783651, 5.994468], [5.566756, 2.783423, 13.954679], [5.580271, 2.783516, 21.870978], [1.406282, 1.372975, 23.817364], [1.406156, 1.377436, 31.609983], [1.408653, 1.376206, 39.436214], [4.154644, 1.374679, 23.916568], [4.158935, 1.375619, 31.783734], [4.160451, 1.376575, 39.590772], [4.177141, 1.390016, 0.008882], [1.405391, 4.192226, 23.820353], [1.408065, 4.191381, 31.614782], [1.408862, 4.19179, 39.440129], [4.153892, 4.19213, 23.919356], [4.160844, 4.189564, 31.788533], [4.160802, 4.19086, 39.59482], [4.176799, 4.177936, 0.010247], [0.085522, 0.002267, 25.823986], [0.123126, 0.002828, 33.653354], [0.096923, 0.002736, 41.470059], [2.693817, 2.780618, 25.823773], [2.663673, 2.77979, 33.653354], [2.692465, 2.781451, 41.470265], [1.404823, 1.377221, 27.856071], [1.406156, 1.377436, 35.696724], [1.411746, 1.37497, 43.479401], [4.156906, 1.374984, 27.714105], [4.158935, 1.375619, 35.522973], [4.159959, 1.373929, 43.368174], [1.406728, 4.191553, 27.851994], [1.408065, 4.191381, 35.691925], [1.413077, 4.193972, 43.476538], [4.15883, 4.189983, 27.709965], [4.160844, 4.189564, 35.518174], [4.161323, 4.192326, 43.365447], [5.51245, 5.56502, 21.903301], [5.454065, 5.563849, 29.740771], [5.443874, 5.564172, 37.561545], [5.508324, 5.565735, 45.383295], [2.891214, 2.786552, 29.740569], [2.903327, 2.78721, 37.561545], [2.84566, 2.785395, 45.383227], [0.009736, -0.000175, 23.870481], [0.0, 0.0, 31.699258], [-0.002774, 0.000492, 39.513861], [2.787377, 2.783026, 23.870773], [2.7835, 2.7835, 31.699258], [2.786626, 2.783926, 39.514116], [2.790091, 2.784291, -0.007432], [-0.005368, -0.00015, 27.78457], [0.0, 0.0, 35.607449], [0.006098, 0.000585, 43.419564], [2.786533, 2.783518, 27.784377], [2.7835, 2.7835, 35.607449], [2.779505, 2.783725, 43.420016], [2.778012, 5.566835, 25.824614], [2.780218, 5.566851, 33.653354], [2.780654, 5.567305, 41.469458], [5.564464, 2.783295, 25.810553], [5.556024, 2.782466, 33.653354], [5.557669, 2.784186, 41.480027], [2.785706, -0.000297, 21.921482], [2.784814, 3e-05, 29.738939], [2.786782, 0.000149, 37.561545], [2.792447, 0.000263, 45.36486], [0.013215, 2.783417, 29.73493], [0.010976, 2.784534, 37.561545], [0.005809, 2.784172, 45.41377]]}}, "run_times": ["r²SCAN relaxation of a strained layer in the DFT code, 4 runs (20 atoms): 50 to 73 s each on 16 vCPUs (AMD EPYC, Intel Xeon).", "r²SCAN bands and permittivity of a strained layer in the DFT code, 2 runs (20 atoms): 78 to 248 s each on 16 vCPUs (AMD EPYC, Intel Xeon).", "r²SCAN, HSE06, dielectric-dependent hybrid and spin–orbit levels of a strained layer in the DFT code, 2 runs (20 atoms): 159 to 199 s each on 16 vCPUs (AMD EPYC, Intel Xeon).", "r²SCAN relaxation of the superlattice (120 atoms): 435 s on 16 vCPUs (Intel Xeon)."]}